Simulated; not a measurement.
{"formula": "La3Y2In3", "space_group": "Immm", "property": "relaxed structure and formation energy", "method": {"name": "r²SCAN", "program": "dft", "known_error": "On alloys and other crystals with few anions or none in our tests, it missed measured formation enthalpies by 0.05 eV per atom and volumes by 1.5% on average. Its competing phases and elements may have used any of our builds. Put on one zero, their energies agreed within 0.13 meV per atom in nine of ten, but about one magnetic run in fifty ended in another state."}, "notes": ["A learned potential took the relaxation's first steps, and DFT finished it. No distortion of lower symmetry was looked for, except any that an order of spins or orbitals brings, so the crystal may be unstable against one.", "The hull is built from a list of measured and predicted phases of these elements, in the same method. Most of those were relaxed by a learned potential and then loosely by DFT, which in a few left the potential's cell as it was.", "In our tests the cohesive energies of 22 transition metals missed by 0.4 eV per atom on average, and a compound carries its elements' errors in proportion.", "The states at the Fermi level are averaged over about 0.1 eV.", "A label such as La1 counts that element's sites, in the structure's order.", "The formation energy is relative to double hcp La, hcp Y (ferromagnetic in r²SCAN, unlike the real metal; the moments lower that metal by about 40 meV per Y atom) and tetragonal In.", "Our list of phases has no other structure of this formula, so none was compared."], "values": {"formation_energy_eV_per_atom": -0.468, "energy_above_hull_meV_per_atom": 85, "cohesive_energy_eV_per_atom": 3.87, "band_gap_eV": 0.0, "states_at_fermi_level_per_eV_per_atom": 1.15, "unenhanced_sommerfeld_coefficient_mJ_per_K2_per_mol_of_atoms": 2.71, "density_g_per_cm3": 6.15, "volume_Å3_per_atom": 31.68, "magnetic_order": "none", "dimensions_of_bonding": 3, "is_polar": false, "nearest_neighbours_Å": {"Y–In": 3.17, "La–In": 3.41}, "neighbours": {"La1": "8 In (4 at 3.42 and 4 at 3.51 Å) and 6 La (2 at 3.93 and 4 at 3.95 Å)", "La2": "6 In (2 at 3.41 and 4 at 3.42 Å), 4 Y (2 at 3.83 and 2 at 3.87 Å) and 4 La (2 at 3.93 and 2 at 3.95 Å)", "Y": "2 In at 3.17 Å (77° apart), 6 Y (4 at 3.50 and 2 at 3.93 Å) and 4 La (2 at 3.83 and 2 at 3.87 Å)", "In1": "8 La (4 at 3.41 and 4 at 3.42 Å)", "In2": "2 Y at 3.17 Å and 6 La (4 at 3.42 and 2 at 3.51 Å)"}, "shortest_distances_of_other_pairs_Å": {"In–In": 3.93}, "lowest_mixture_of_other_formulas": [{"formula": "La5In3", "space_group": "I4/mcm", "share_of_atoms": 0.5, "formation_energy_eV_per_atom": -0.547, "structure_is_by_analogy": true}, {"formula": "Y3In2", "space_group": "I4/mcm", "share_of_atoms": 0.417, "formation_energy_eV_per_atom": -0.592, "structure_is_by_analogy": true}, {"formula": "La3In", "space_group": "P6_3/mmc", "share_of_atoms": 0.083, "formation_energy_eV_per_atom": -0.392, "structure_is_by_analogy": true}], "energy_above_that_mixture_meV_per_atom": 85}, "structure": {"cell": {"a": 3.932, "b": 5.597, "c": 23.033}, "sites": [["La", "2a", 0, 0, 0], ["La", "4j", 0.5, 0, 0.3791], ["Y", "4i", 0, 0, 0.2343], ["In", "2c", 0.5, 0.5, 0], ["In", "4j", 0.5, 0, 0.1262]], "relaxed_in": "r²SCAN", "before_relaxation": {"source": "a calculated one from the Alexandria database", "space_group": "Immm", "cell": {"a": 3.911, "b": 5.591, "c": 23.005}, "sites": [["La", "2a", 0, 0, 0], ["La", "4j", 0.5, 0, 0.3777], ["Y", "4i", 0, 0, 0.2345], ["In", "2c", 0.5, 0.5, 0], ["In", "4j", 0.5, 0, 0.1246]]}}, "notes_on_the_results": {"notes": ["The La₃In in the mixture lies 6 meV per atom below a measured form, which is in space group Pm-3m (COD 1538828).", "Weak moments appear on a coarse mesh of k-points, but not on the finest."]}, "run_times": {"relaxation_and_ground_state": ["The learned potential PET-MAD, first guess at the structure, which DFT may not use (8 atoms): 14 s on 4 vCPUs (AMD EPYC).", "r²SCAN single point, 9 runs (8 atoms): from 13 s (240 k-points, light settings) to 55 s (240 k-points, spin-polarised, light settings) on 4 vCPUs (AMD EPYC), summing to 5.0 min.", "r²SCAN single point, 10 runs (spin-polarised): from 23 s (16 atoms, 96 k-points, light settings) to 72 s (16 atoms, 100 k-points, light settings) on 16 vCPUs (AMD EPYC), summing to 5.5 min.", "r²SCAN relaxation, 2 runs (8 atoms, 160 k-points, spin-polarised, 6 steps): 36 to 49 s each on 16 vCPUs (AMD EPYC).", "r²SCAN single point with band energies (8 atoms, 240 k-points, bands at 142 k-points): 10 s on 16 vCPUs (AMD EPYC).", "Together these used 2.2 vCPU-hours."]}}